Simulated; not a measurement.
{"formula": "Pd4Bi3", "space_group": "I4/mmm", "property": "relaxed structure and formation energy", "method": {"name": "r²SCAN", "program": "dft", "known_error": "On compounds other than oxides and halides in our tests, it missed measured formation enthalpies by 0.06 eV per atom and volumes by 1.6% on average. Its competing phases and elements may have used any of our builds. Put on one zero, their energies agreed within 0.13 meV per atom in nine of ten, but about one magnetic run in fifty ended in another state."}, "notes": ["The values with spin–orbit coupling rest on a further run, with no atom moved. All the others leave it out. In our tests on four compounds of Pb, formation energies lay 0.12 eV per atom below measured enthalpies on average without the coupling, and 0.03 below with it.", "The hull is built from a list of measured and predicted phases of these elements, in the same method. Most of those were relaxed by a learned potential and then loosely by DFT, which in a few left the potential's cell as it was.", "In our tests the cohesive energies of 22 transition metals missed by 0.4 eV per atom on average, and a compound carries its elements' errors in proportion.", "Without spin–orbit coupling, which lowers free atoms of Tl, Pb, Bi and Po, the cohesive energy is too high.", "The states at the Fermi level are averaged over about 0.1 eV.", "A label such as Pd1 counts that element's sites, in the structure's order.", "The formation energy is relative to fcc Pd (ferromagnetic in r²SCAN, unlike the real metal; the moments lower that metal by about 10 meV per Pd atom) and rhombohedral Bi.", "Our list of phases has no other structure of this formula, so none was compared."], "structure": {"cell": {"a": 3.567, "c": 22.155}, "sites": [["Pd", "4e", 0, 0, 0.2832], ["Pd", "4e", 0, 0, 0.4218], ["Bi", "2a", 0, 0, 0], ["Bi", "4e", 0, 0, 0.1541]], "relaxed_in": "r²SCAN", "before_relaxation": {"source": "a calculated one from the Alexandria database", "space_group": "I4/mmm", "cell": {"a": 3.584, "c": 22.467}, "sites": [["Pd", "4e", 0, 0, 0.2832], ["Pd", "4e", 0, 0, 0.4222], ["Bi", "2a", 0, 0, 0], ["Bi", "4e", 0, 0, 0.1535]]}}, "values": {"formation_energy_eV_per_atom": -0.199, "energy_above_hull_meV_per_atom": 85, "cohesive_energy_eV_per_atom": 3.52, "band_gap_eV": 0.0, "states_at_fermi_level_per_eV_per_atom": 0.28, "unenhanced_sommerfeld_coefficient_mJ_per_K2_per_mol_of_atoms": 0.66, "density_g_per_cm3": 12.4, "volume_Å3_per_atom": 20.13, "magnetic_order": "none", "formation_energy_with_spin_orbit_eV_per_atom": -0.127, "band_gap_with_spin_orbit_eV": 0.0, "states_at_fermi_level_with_spin_orbit_per_eV_per_atom": 0.33, "dimensions_of_bonding": 3, "is_polar": false, "nearest_neighbours_Å": {"Pd–Bi": 2.86}, "neighbours": {"Pd1": "5 Bi (1 at 2.86 and 4 at 2.88 Å) and 5 Pd (4 at 2.92 and 1 at 3.07 Å)", "Pd2": "8 Bi (4 at 3.03 and 4 at 3.06 Å) and 6 Pd (1 at 3.07, 1 at 3.46 and 4 at 3.57 Å)", "Bi1": "8 Pd at 3.06 Å and 6 Bi (2 at 3.41 and 4 at 3.57 Å)", "Bi2": "9 Pd (1 at 2.86, 4 at 2.88 and 4 at 3.03 Å) and 1 Bi at 3.41 Å"}, "lowest_mixture_of_other_formulas": [{"formula": "PdBi", "space_group": "P6_3/mmc", "share_of_atoms": 0.667, "formation_energy_eV_per_atom": -0.298, "structure_is_from": "the Materials Project"}, {"formula": "Pd5Bi2", "space_group": "C2/m", "share_of_atoms": 0.333, "formation_energy_eV_per_atom": -0.256, "structure_is_from": "the Materials Project"}], "energy_above_that_mixture_meV_per_atom": 85}, "notes_on_the_results": {"notes": ["DFT reaches this structure both by itself and after a learned potential has taken the relaxation's first steps. No distortion of lower symmetry was looked for, except any that an order of spins or orbitals brings, so the crystal may be unstable against one.", "No lower state came from starting with parallel spins."]}, "run_times": {"relaxation_and_ground_state": ["The learned potential PET-MAD, first guess at the structure, which DFT may not use (7 atoms): 12 s on 4 vCPUs (AMD EPYC).", "r²SCAN single point, 6 runs (7 atoms): from 8 s (81 k-points, spin-polarised) to 15 s (675 k-points) on 4 vCPUs (AMD EPYC), summing to 65 s.", "r²SCAN relaxation, 2 runs (7 atoms): 11 s (128 k-points, 4 steps) and 16 s (256 k-points, 6 steps) on 4 vCPUs (AMD EPYC).", "r²SCAN single point with band energies (7 atoms, 324 k-points, bands at 157 k-points): 24 s on 4 vCPUs (AMD EPYC).", "r²SCAN single point with density of states (7 atoms, 144 k-points, 1,152-point k-mesh for the density of states): 16 s on 4 vCPUs (AMD EPYC).", "r²SCAN+SOC single point with density of states (7 atoms, 144 k-points, 1,152-point k-mesh for the density of states): 20 s on 16 vCPUs (AMD EPYC).", "Together these used 15 vCPU-minutes."]}}